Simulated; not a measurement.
{"material": "amorphous SiO₂/largely crystalline HfO₂ with an oxide layer of 50% Gd and 50% Sm, at 3.6×10¹⁴ cations/cm²", "family": "thinner and thicker dipole layers between amorphous silica and largely crystalline hafnia", "design": {"dopant": "Sm", "codopant": "Gd", "share": 50, "cations": 4}, "added_cations_1e14_per_cm2": {"Gd": 1.81, "Sm": 1.81}, "method": "Learned potentials made this structure. NEP89 quenched the two films, and PET-MAD relaxed them, and then, with every mass set to 25 u, melted the middle of the stack at 5000 K, held it at 3200 K for 4.5 ps, cooled it to 1400 K in 9 ps and then to 100 K, and relaxed it. r²SCAN in VASP at 420 eV (PAW, Γ point, dipole correction) then relaxed it for up to 12 steps, towards 0.12 eV/Å. Atoms tagged 0 stayed where the potentials put them, and those tagged 2 moved as one body. A threshold shift is the vacuum step of a blank, which is the same stack with a layer of HfO₂, less this stack's. The learned potential is poor for open 4f shells, so it melted Y in place of Gd, and only the DFT relaxation tells the two apart. There Gd is trivalent, with its 4f electrons held in the core, so their levels are left out of the gap. The learned potential is poor for open 4f shells, so it melted Y in place of Sm, and only the DFT relaxation tells the two apart. There Sm is trivalent, with its 4f electrons held in the core, so their levels are left out of the gap. Our DFT code has no PAW file of Eu, Gd or Yb with 4f in the core, so VASP calculated these cells. The undoped ones are our DFT code's. The blank's layer has as many cations as this one. What HSE06 adds to the blank is taken from a blank with eight. No cell was tested for whether bonds still join the silica to the hafnia.", "check_against_measurements": "At this dose the method failed its check. With La, Al and Y, mean shifts from the blank were 0.165 V off, where predicting no shift gives 0.166, though the three came out in the measured order. From the stack with no layer, which wasn't the check's zero, they were 0.05 V off. The measured values were interpolated or scaled from other doses, and the other elements and quantities are unchecked at this one. Measured with Gd alone, in other stacks: about −0.35 V from a cap of unknown dose, though +0.11 V without the gate's silicon overlayer (Caraveo-Frescas et al., Applied Physics Letters, 2012). No measured shift was compared for Sm.", "limits": "There is no silicon channel, gate metal or fixed charge, and the layer was put at the interface by hand. The potentials have no explicit long-range electrostatics. PET-MAD's energies favour large dipoles more than r²SCAN's do, so it probably exaggerates differences between layers. The slab's free faces can set its gap. The melt's height is fixed by an assumed volume for each oxide, which the added thickness mostly repeats.", "note": "This is one small glass. Its step scatters from glass to glass by 0.6 to 1.2 V, depending on the layer, so only the mean of many is a prediction. A state's shares are of its weight inside VASP's PAW spheres, and another division would give other shares.", "caution": "Some of these results are doubtful; see the notes after them.", "zero_of_the_shifts": "The blank only adds HfO₂ to HfO₂, which should shift nothing, yet its vacuum step lies 0.21 ± 0.05 V from that of the stack with no layer, for an unknown cause. So the zero of these shifts is unsure by about that much, and those from the blank were mostly more negative than the measured ones.", "threshold_shift_of_all_cells_V": {"mean": -0.301, "standard_error": 0.076, "cells": 128, "mean_from_the_stack_with_no_layer": -0.088}, "r2SCAN": {"vacuum_step_hafnia_less_silica_eV": -1.167, "slab_gap_eV": 4.258, "highest_filled_state_shares": {"Si": 0.0, "O": 0.95, "Hf": 0.05, "Sm": 0.0, "Gd": 0.0}, "lowest_empty_state_shares": {"Si": 0.01, "O": 0.11, "Hf": 0.84, "Sm": 0.01, "Gd": 0.03}, "threshold_shift_V": -0.014, "largest_force_left_eV_per_angstrom": 0.137, "dopants": {"Gd": {"effective_coordination_number": 4.9, "oxygen_bond_angstrom": 2.301, "share_of_its_oxygens_on_Si": 0.75, "share_of_its_oxygens_on_Hf": 0.5}, "Sm": {"effective_coordination_number": 5.8, "oxygen_bond_angstrom": 2.334, "share_of_its_oxygens_on_Si": 0.18, "share_of_its_oxygens_on_Hf": 0.91}}, "Si_O_Si_bridges": 41, "oxygens_on_one_Si": 14, "O_O_bonds": 0}, "structure_from_the_learned_potentials": {"cell_angstrom": [10.5, 10.5, 28.0], "elements": "Si O O O O O O O O O Si Si O Si O O O O O Si O O Si Si Si O O Si O O O O O Si Si Si Si O O O Si O Si O O Si O Si O O O O O O O Si Si O O Si O Si Si O O Si O O O O O Si Hf Hf O Hf Hf O O O Hf O Hf O O O O O O O O O O O Hf Hf O O O O O O O O O O O Hf O O O Hf O Hf Hf O Hf O O Hf O Hf Hf O O Hf O O Hf O O Hf Hf O Hf O O O Hf O Hf O O Hf Sm O Gd O O Sm Gd O O O", "tags": "0100100000001111101000011001101000111101010101101010101100100110000111101112121222122222222111221122211212211212121112121222111221112121111212211111111111", "positions_angstrom": [[1.001, 0.464, 6.37], [0.199, 0.847, 10.469], [0.733, 9.462, 5.744], [10.414, 1.648, 6.029], [2.762, 9.789, 12.582], [9.079, 9.995, 8.707], [3.467, 5.588, 7.582], [7.79, 6.24, 5.382], [2.524, 7.428, 5.757], [0.857, 7.606, 7.695], [3.625, 1.691, 6.834], [9.263, 5.832, 5.965], [8.933, 2.208, 13.001], [4.372, 9.706, 12.226], [6.452, 3.299, 12.336], [8.742, 4.527, 12.077], [6.979, 6.466, 11.654], [1.061, 4.887, 7.932], [10.076, 4.915, 14.649], [0.24, 6.236, 8.325], [2.949, 3.075, 7.32], [9.174, 3.035, 8.062], [0.988, 7.881, 6.093], [8.342, 5.758, 11.111], [3.541, 3.095, 10.831], [4.939, 6.402, 5.434], [7.831, 2.153, 6.004], [5.822, 3.159, 15.531], [0.562, 6.243, 9.875], [4.55, 7.909, 7.514], [4.718, 2.233, 10.067], [6.599, 3.22, 8.062], [0.977, 0.293, 7.976], [2.572, 4.368, 8.195], [8.028, 3.052, 11.956], [0.103, 10.26, 9.302], [0.384, 7.445, 10.947], [7.212, 8.942, 10.552], [10.41, 6.859, 5.372], [4.927, 8.095, 12.014], [3.802, 6.824, 6.549], [7.968, 2.497, 10.412], [9.294, 2.764, 6.438], [8.049, 4.949, 9.687], [5.089, 1.95, 6.166], [6.211, 7.73, 11.034], [2.823, 4.057, 9.745], [7.906, 3.385, 9.039], [2.527, 2.233, 11.72], [3.947, 0.714, 8.067], [4.63, 3.172, 14.342], [9.305, 6.053, 7.589], [2.213, 4.842, 14.248], [6.349, 5.993, 7.544], [9.335, 7.041, 11.338], [5.289, 4.156, 13.06], [7.565, 9.588, 9.038], [6.233, 4.165, 5.607], [1.452, 7.275, 12.116], [6.339, 5.727, 5.937], [6.504, 0.295, 8.812], [4.967, 0.746, 9.388], [0.992, 5.419, 15.233], [2.498, 0.951, 5.922], [7.126, 8.416, 8.019], [6.422, 2.822, 6.475], [9.533, 4.225, 5.712], [0.484, 8.867, 10.138], [5.46, 7.131, 9.751], [4.121, 4.236, 11.895], [4.614, 10.292, 10.696], [5.906, 7.376, 8.249], [0.117, 0.672, 16.369], [8.923, 3.064, 18.525], [5.858, 1.728, 16.27], [8.867, 7.108, 22.199], [5.352, 8.201, 18.218], [1.863, 8.362, 20.615], [3.48, 7.393, 18.087], [1.866, 0.387, 20.809], [3.616, 9.774, 21.098], [5.365, 8.362, 20.617], [2.314, 9.47, 14.709], [0.119, 5.958, 22.622], [3.615, 3.151, 22.57], [8.866, 5.635, 20.813], [0.116, 8.398, 22.571], [5.364, 3.111, 20.613], [7.112, 3.15, 22.569], [7.115, 8.4, 22.574], [3.617, 0.711, 22.623], [9.085, 7.049, 16.973], [2.961, 2.396, 17.045], [5.713, 7.092, 16.465], [3.616, 4.523, 21.098], [0.116, 9.773, 21.101], [0.274, 9.721, 14.496], [3.529, 4.179, 18.996], [0.116, 3.15, 22.568], [7.115, 0.711, 22.628], [1.866, 3.113, 20.613], [9.098, 9.609, 16.771], [5.745, 9.554, 16.526], [3.616, 5.96, 22.626], [0.119, 9.152, 18.96], [8.865, 8.362, 20.617], [5.368, 0.386, 20.809], [9.537, 8.127, 15.339], [1.472, 4.516, 16.549], [5.365, 5.637, 20.81], [2.593, 0.929, 14.618], [7.115, 9.773, 21.103], [5.47, 4.208, 16.699], [1.867, 7.107, 22.197], [7.258, 0.401, 16.987], [8.776, 3.962, 16.795], [5.733, 8.344, 14.896], [8.865, 0.386, 20.814], [1.712, 9.737, 16.702], [5.366, 1.858, 22.197], [5.244, 9.994, 13.557], [8.866, 1.858, 22.198], [5.365, 7.108, 22.199], [7.114, 5.961, 22.623], [8.728, 1.371, 15.9], [2.165, 8.76, 18.474], [0.196, 1.876, 17.963], [0.116, 0.71, 22.624], [1.867, 1.86, 22.196], [7.182, 9.633, 18.742], [3.748, 9.786, 18.972], [1.78, 3.511, 18.349], [7.114, 4.524, 21.098], [7.739, 8.117, 14.558], [0.117, 4.523, 21.098], [3.66, 7.973, 14.58], [7.18, 4.266, 18.948], [7.036, 7.121, 18.708], [8.751, 8.326, 18.529], [1.868, 5.638, 20.806], [9.097, 3.206, 14.884], [3.612, 8.401, 22.568], [8.865, 3.112, 20.614], [2.547, 2.859, 15.21], [5.291, 2.898, 18.429], [7.13, 3.67, 14.77], [1.049, 0.933, 12.355], [0.534, 2.256, 15.08], [0.045, 4.33, 19.018], [7.233, 5.605, 17.134], [3.25, 6.414, 13.003], [7.382, 1.704, 18.439], [0.866, 7.053, 15.264], [5.257, 5.638, 13.638]]}, "structure_after_r2SCAN": {"cell_angstrom": [10.5, 10.5, 28.0], "elements": "Si O O O O O O O O O Si Si O Si O O O O O Si O O Si Si Si O O Si O O O O O Si Si Si Si O O O Si O Si O O Si O Si O O O O O O O Si Si O O Si O Si Si O O Si O O O O O Si Hf Hf O Hf Hf O O O Hf O Hf O O O O O O O O O O O Hf Hf O O O O O O O O O O O Hf O O O Hf O Hf Hf O Hf O O Hf O Hf Hf O O Hf O O Hf O O Hf Hf O Hf O O O Hf O Hf O O Hf Sm O Gd O O Sm Gd O O O", "tags": "0100100000001111101000011001101000111101010101101010101100100110000111101112121222122222222111221122211212211212121112121222111221112121111212211111111111", "positions_angstrom": [[1.001, 0.464, 6.37], [0.217, 0.888, 10.444], [0.733, 9.462, 5.744], [10.414, 1.648, 6.029], [2.933, 9.861, 12.586], [9.079, 9.995, 8.707], [3.467, 5.588, 7.582], [7.79, 6.24, 5.382], [2.524, 7.428, 5.757], [0.857, 7.606, 7.695], [3.625, 1.691, 6.834], [9.263, 5.832, 5.965], [9.111, 2.126, 12.834], [4.518, 9.788, 12.201], [6.53, 3.202, 12.188], [8.794, 4.458, 12.101], [7.065, 6.456, 11.618], [1.061, 4.887, 7.932], [10.257, 5.203, 14.435], [0.24, 6.236, 8.325], [2.949, 3.075, 7.32], [9.174, 3.035, 8.062], [0.988, 7.881, 6.093], [8.431, 5.723, 11.144], [3.522, 3.094, 10.842], [4.939, 6.402, 5.434], [7.831, 2.153, 6.004], [6.057, 3.197, 15.296], [0.584, 6.266, 9.869], [4.55, 7.909, 7.514], [4.667, 2.209, 10.067], [6.599, 3.22, 8.062], [0.977, 0.293, 7.976], [2.572, 4.368, 8.195], [8.112, 2.96, 11.872], [0.097, 10.284, 9.298], [0.442, 7.475, 10.941], [7.307, 8.948, 10.554], [10.41, 6.859, 5.372], [5.102, 8.163, 12.046], [3.802, 6.824, 6.549], [8.027, 2.422, 10.339], [9.294, 2.764, 6.438], [8.098, 4.92, 9.722], [5.089, 1.95, 6.166], [6.321, 7.74, 11.026], [2.764, 4.02, 9.749], [7.906, 3.385, 9.039], [2.563, 2.337, 11.892], [3.947, 0.714, 8.067], [4.797, 3.154, 14.158], [9.305, 6.053, 7.589], [2.397, 4.922, 14.011], [6.349, 5.993, 7.544], [9.434, 6.987, 11.417], [5.425, 4.148, 12.887], [7.565, 9.588, 9.038], [6.233, 4.165, 5.607], [1.571, 7.383, 12.058], [6.339, 5.727, 5.937], [6.504, 0.295, 8.812], [4.973, 0.747, 9.365], [1.223, 5.596, 14.99], [2.498, 0.951, 5.922], [7.126, 8.416, 8.019], [6.422, 2.822, 6.475], [9.533, 4.225, 5.712], [0.454, 8.886, 10.125], [5.495, 7.165, 9.772], [4.253, 4.28, 11.746], [4.684, 10.258, 10.64], [5.906, 7.376, 8.249], [0.489, 0.841, 16.004], [9.221, 3.247, 18.27], [6.169, 1.768, 16.01], [9.176, 7.295, 21.937], [5.631, 8.395, 18.027], [2.172, 8.549, 20.352], [3.764, 7.581, 17.959], [2.175, 0.575, 20.547], [3.925, 9.962, 20.836], [5.674, 8.55, 20.354], [2.354, 9.319, 14.515], [0.428, 6.145, 22.36], [3.924, 3.338, 22.307], [9.175, 5.823, 20.551], [0.425, 8.585, 22.309], [5.673, 3.299, 20.351], [7.421, 3.337, 22.306], [7.424, 8.588, 22.312], [3.926, 0.898, 22.361], [9.466, 7.201, 16.787], [3.238, 2.602, 16.748], [5.825, 7.25, 16.291], [3.925, 4.71, 20.836], [0.425, 9.96, 20.839], [0.34, 9.8, 14.192], [3.801, 4.341, 18.747], [0.425, 3.337, 22.305], [7.424, 0.898, 22.365], [2.175, 3.3, 20.351], [9.366, 9.746, 16.516], [6.081, 9.695, 16.361], [3.926, 6.148, 22.363], [0.398, 9.375, 18.752], [9.174, 8.55, 20.354], [5.677, 0.574, 20.547], [9.731, 8.241, 15.124], [1.684, 4.702, 16.305], [5.674, 5.824, 20.548], [2.444, 0.89, 14.735], [7.424, 9.96, 20.841], [5.715, 4.265, 16.442], [2.176, 7.295, 21.934], [7.634, 0.538, 16.74], [9.073, 4.084, 16.507], [5.916, 8.497, 14.763], [9.174, 0.573, 20.552], [1.817, 9.68, 16.473], [5.675, 2.045, 21.934], [5.454, 10.16, 13.456], [9.175, 2.046, 21.936], [5.674, 7.295, 21.937], [7.423, 6.149, 22.361], [9.076, 1.527, 15.622], [2.438, 8.937, 18.267], [0.545, 2.073, 17.586], [0.425, 0.898, 22.361], [2.176, 2.047, 21.934], [7.513, 9.835, 18.541], [4.021, 10.01, 18.698], [2.058, 3.702, 18.066], [7.423, 4.711, 20.836], [7.904, 8.145, 14.447], [0.426, 4.711, 20.835], [3.883, 8.04, 14.429], [7.53, 4.432, 18.693], [7.335, 7.344, 18.426], [9.065, 8.517, 18.29], [2.178, 5.825, 20.544], [9.334, 3.418, 14.638], [3.921, 8.589, 22.306], [9.174, 3.299, 20.352], [2.744, 2.929, 14.914], [5.494, 2.894, 18.178], [7.349, 3.714, 14.51], [0.854, 1.083, 12.437], [0.722, 2.504, 14.634], [0.346, 4.49, 18.766], [7.472, 5.775, 16.827], [3.466, 6.47, 12.798], [7.768, 1.858, 18.149], [1.202, 7.264, 14.976], [5.437, 5.606, 13.508]]}, "notes_on_the_results": {"known_limit": "Where our DFT code holds a lanthanide's 4f shell in the core, it uses pslibrary's PAW files with an added f projector. That projector was set by agreement with VASP, so a repeat in VASP isn't wholly independent. "}, "run_times": ["melt and quench of 2 cells with the learned potential PET-MAD, 64 runs (154 atoms): 2,703 to 4,880 s each on 4 vCPUs (AMD EPYC).", "r²SCAN relaxation in VASP, 128 runs (154 atoms): 825 to 3,685 s each on 16 vCPUs (AMD EPYC, Intel Xeon).", "HSE06 single point in VASP, 4 runs (154 atoms): 1,452 to 1,565 s each on 16 vCPUs (AMD EPYC)."]}